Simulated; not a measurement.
{"formula": "KSr2Cr2F11", "space_group": "I4/mmm", "property": "magnetic ground state among collinear orders", "method": {"name": "r²SCAN+U (U = 1 eV on Cr)", "program": "dft", "known_error": "On oxides and halides with a U in our tests, it told rightly whether a magnet has a net moment or is an antiferromagnet in 158 of 184, missed measured ordered moments by 0.3 μB on average, and gave an order to 10 of 11 that really have none. Its competing phases and elements may have used any of our builds. Put on one zero, their energies agreed within 0.13 meV per atom in nine of ten, but about one magnetic run in fifty ended in another state."}, "notes": ["The moments are spins alone, and a site's is that within a sphere whose radius is about 0.4 of its atom's shortest bond.", "In our tests on five chlorides and bromides, the gap in r²SCAN with a U was up to 1.5 eV too narrow. We have tested no fluoride, whose gap may be several eV too narrow."], "caution": "Some of these results are doubtful; see the notes after them.", "structure": {"cell": {"a": 5.675, "c": 14.97}, "sites": [["K", "2a", 0, 0, 0], ["Sr", "4d", 0, 0.5, 0.25], ["Cr", "4e", 0, 0, 0.3737], ["F", "2b", 0, 0, 0.5], ["F", "4e", 0, 0, 0.2482], ["F", "16m", 0.2365, 0.2365, 0.364]], "relaxed_in": "r²SCAN+U (U = 1 eV on Cr)", "starting_structure": "a calculated one, made by putting other elements into a structure from the Materials Project or the Crystallography Open Database and relaxing it with the learned potential PET-OMat"}, "values": {"magnetic_order": "antiferromagnetic", "kind_of_order_is_decided_in_this_method": true, "net_moment_μB_per_formula_unit": 0.0, "site_moments_μB": {"Cr": [2.37, -2.37]}, "list_of_orders": [{"order": "spins opposed in all of the Cr–Cr pairs at 3.79 Å, half at 5.46 Å and all at 5.68 Å", "energy_meV_per_magnetic_atom": -12.7}, {"order": "the ground state's order (spins opposed in all of the Cr–Cr pairs at 3.79 Å, all at 5.46 Å and none at 5.68 Å)", "energy_meV_per_magnetic_atom": -12.7}, {"order": "spins opposed in all of the Cr–Cr pairs at 3.79 Å, half at 5.46 Å and half at 5.68 Å", "energy_meV_per_magnetic_atom": -12.6}, {"order": "spins opposed in all of the Cr–Cr pairs at 3.79 Å, none at 5.46 Å and none at 5.68 Å", "energy_meV_per_magnetic_atom": -12.5}, {"order": "parallel spins", "energy_meV_per_magnetic_atom": 0}]}, "ground_state": {"method": "r²SCAN+U", "program": "dft", "energy_above_hull_meV_per_atom": 24}, "notes_on_the_results": {"notes": ["By their coarse meshes of k-points, the list's energies can be several meV off.", "Spins are opposed in all of the Cr–Cr pairs at 3.78 Å and in all at 5.46 Å. The spins form alternating (001) layers, 3.8 Å apart. The pairs that F bridges at over 140° are Cr–F–Cr at 3.78 Å (180°), all opposed.", "This is the lowest state found from nine collinear starts. The list's distances and energies, per Cr, are from rougher runs with fewer k-points, on the structure relaxed from parallel spins. With the two compared states relaxed and with the full k-points, this state lies 12.9 meV per Cr below parallel spins. The list leaves out further states, from −0.2 up."]}}